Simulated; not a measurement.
{"material": "amorphous SiO₂/largely crystalline HfO₂ with an oxide layer of Rb, at 10.9×10¹⁴ cations/cm²", "family": "thinner and thicker dipole layers between amorphous silica and largely crystalline hafnia", "design": {"dopant": "Rb", "codopant": null, "share": 50, "cations": 12}, "added_cations_1e14_per_cm2": {"Rb": 10.88}, "method": "Learned potentials made this structure. NEP89 quenched the two films, and PET-MAD relaxed them, and then, with every mass set to 25 u, melted the middle of the stack at 5000 K, held it at 3200 K for 4.5 ps, cooled it to 1400 K in 9 ps and then to 100 K, and relaxed it. r²SCAN at 500 eV (PAW, Γ point, dipole correction) then relaxed it for up to 12 steps, towards 0.12 eV/Å. Atoms tagged 0 stayed where the potentials put them, and those tagged 2 moved as one body. The undoped stacks' and crystalline oxides' values were calculated beforehand in the DFT code, with the same PAW files. A threshold shift is the vacuum step of a blank, which is the same stack with a layer of HfO₂, less this stack's. The blank's layer has as many cations as this one. What HSE06 adds to the blank is taken from a blank with eight. No cell was tested for whether bonds still join the silica to the hafnia.", "check_against_measurements": "At this dose the method failed its check. With La, Al and Y, mean shifts from the blank were 0.37 V off, where predicting no shift gives 0.29, though the three came out in the measured order. From the stack with no layer, which wasn't the check's zero, they were 0.20 V off. The measured values were interpolated or scaled from other doses, and the other elements and quantities are unchecked at this one. No measured shift was compared for Rb.", "limits": "There is no silicon channel, gate metal or fixed charge, and the layer was put at the interface by hand. The potentials have no explicit long-range electrostatics. PET-MAD's energies favour large dipoles more than r²SCAN's do, so it probably exaggerates differences between layers. The slab's free faces can set its gap. The melt's height is fixed by an assumed volume for each oxide, which the added thickness mostly repeats.", "note": "This is one small glass. Its step scatters from glass to glass by 0.6 to 1.2 V, depending on the layer, so only the mean of many is a prediction. A state's shares are as the DFT code divides it among the atoms, and another division would give other shares.", "zero_of_the_shifts": "The blank only adds HfO₂ to HfO₂, which should shift nothing, yet its vacuum step lies 0.41 ± 0.05 V from that of the stack with no layer, for an unknown cause. So the zero of these shifts is unsure by about that much, and those from the blank were mostly more negative than the measured ones.", "threshold_shift_of_all_cells_V": {"mean": -2.973, "standard_error": 0.124, "cells": 98, "mean_from_the_stack_with_no_layer": -2.576}, "r2SCAN": {"vacuum_step_hafnia_less_silica_eV": 1.127, "slab_gap_eV": 2.723, "highest_filled_state_shares": {"O": 0.92, "Si": 0.0, "Hf": 0.02, "Rb": 0.06}, "lowest_empty_state_shares": {"O": 0.69, "Si": 0.25, "Hf": 0.0, "Rb": 0.05}, "threshold_shift_V": -3.918, "largest_force_left_eV_per_angstrom": 0.305, "dopants": {"Rb": {"effective_coordination_number": 4.62, "oxygen_bond_angstrom": 2.822, "share_of_its_oxygens_on_Si": 0.48, "share_of_its_oxygens_on_Hf": 0.52}}, "Si_O_Si_bridges": 46, "oxygens_on_one_Si": 4, "O_O_bonds": 0}, "structure_from_the_learned_potentials": {"cell_angstrom": [10.5, 10.5, 31.0], "elements": "O O O O O O Si O O O O Si O Si O O O O O O Si Si O O O Si O O Si Si O O Si O O O Si Si O O O Si O Si O Si O O O O O Si Si Si O O Si Si O Si O Si O Si O O O Si O O O Si O Hf Hf O O Hf O Hf Hf O O Hf O O Hf O O O O O Hf Hf Hf O O O O O O Hf O Hf O O O Hf O Hf O Hf Hf Hf O O Hf O O O O O O Hf O O O O O O O O Hf O O O Hf Hf O O Hf Hf O O O O Rb Rb Rb O Rb Rb Rb O Rb Rb Rb O Rb O Rb Rb", "tags": "011100101001001010101011100101000010110010110100011001110010010011011101122211221122222221111111222122221222111221111121211112221121122121222111111111111111111111", "positions_angstrom": [[5.513, 0.102, 5.606], [9.911, 0.558, 9.922], [10.356, 5.858, 12.19], [6.134, 7.204, 10.443], [1.048, 9.253, 6.369], [4.401, 6.578, 8.494], [4.362, 3.608, 9.769], [0.268, 1.223, 5.564], [7.526, 10.046, 12.363], [9.171, 1.807, 7.551], [7.974, 6.078, 5.436], [4.262, 2.144, 12.471], [6.774, 4.021, 6.415], [9.333, 6.546, 8.178], [7.862, 2.131, 11.662], [2.059, 8.61, 8.683], [9.039, 9.166, 14.388], [5.366, 3.629, 8.496], [9.347, 6.477, 9.791], [2.837, 3.448, 9.056], [5.025, 7.754, 9.421], [8.251, 4.642, 6.215], [2.596, 5.719, 12.996], [7.697, 5.74, 11.723], [5.169, 4.791, 10.629], [6.03, 10.327, 8.62], [4.247, 4.987, 6.452], [6.399, 0.32, 10.116], [10.263, 1.562, 8.703], [2.285, 8.408, 10.246], [8.074, 7.434, 7.623], [4.642, 2.486, 6.197], [9.298, 1.867, 5.93], [9.106, 3.44, 5.493], [10.19, 0.066, 12.448], [2.879, 0.58, 6.105], [6.925, 0.882, 11.637], [1.47, 5.748, 11.833], [4.71, 0.629, 8.079], [7.489, 8.835, 5.51], [3.124, 1.358, 13.2], [4.408, 0.924, 6.489], [1.772, 6.989, 10.827], [0.538, 0.374, 11.116], [7.22, 0.104, 7.566], [4.103, 5.206, 13.581], [5.75, 8.758, 8.382], [9.016, 5.047, 7.604], [2.831, 7.26, 6.549], [1.464, 1.717, 10.956], [1.585, 9.622, 11.018], [1.318, 0.357, 6.485], [1.547, 7.996, 7.275], [1.585, 3.098, 10.085], [4.265, 5.471, 15.104], [1.585, 4.314, 11.123], [7.268, 7.373, 6.19], [4.265, 6.544, 6.872], [9.121, 8.13, 11.875], [5.257, 3.793, 6.884], [1.049, 0.831, 8.022], [6.057, 5.917, 11.416], [5.643, 7.14, 6.23], [7.098, 10.354, 5.954], [4.246, 2.417, 10.836], [3.911, 8.446, 10.408], [0.276, 7.023, 7.558], [8.973, 9.48, 12.861], [5.252, 6.17, 12.789], [0.21, 3.049, 9.207], [8.124, 0.929, 5.292], [9.107, 6.612, 11.404], [3.829, 1.511, 19.77], [0.386, 1.781, 25.277], [0.386, 7.036, 25.275], [5.638, 2.934, 25.698], [0.288, 7.664, 20.685], [5.49, 2.882, 19.809], [9.14, 8.185, 25.7], [9.137, 9.621, 24.171], [0.158, 0.609, 21.386], [0.663, 5.606, 16.663], [2.131, 8.183, 25.701], [7.386, 7.037, 25.28], [7.385, 0.532, 23.69], [3.885, 0.531, 23.688], [2.136, 4.37, 24.178], [5.636, 8.185, 25.708], [9.136, 5.743, 25.649], [4.252, 4.403, 19.792], [5.827, 1.675, 21.417], [7.823, 7.139, 20.81], [3.474, 10.457, 18.157], [2.258, 8.406, 20.353], [7.366, 0.279, 21.529], [5.563, 4.91, 22.064], [7.389, 3.258, 23.884], [3.886, 5.783, 23.693], [0.389, 5.774, 23.696], [10.433, 10.096, 19.745], [0.388, 3.248, 23.886], [3.885, 7.034, 25.28], [5.633, 0.494, 25.645], [2.135, 9.619, 24.17], [8.232, 5.437, 16.243], [0.386, 8.498, 23.877], [2.139, 5.741, 25.65], [5.638, 4.374, 24.174], [5.651, 9.729, 22.112], [4.096, 0.418, 21.475], [2.141, 8.953, 18.41], [5.636, 9.622, 24.176], [9.14, 4.372, 24.177], [7.432, 5.438, 21.569], [2.084, 10.103, 21.846], [9.256, 4.653, 22.047], [9.573, 5.491, 17.634], [7.568, 9.856, 19.792], [2.134, 2.93, 25.706], [8.771, 1.695, 21.158], [3.886, 3.257, 23.889], [0.002, 5.144, 19.832], [2.096, 4.512, 21.964], [3.704, 5.584, 21.394], [5.961, 2.354, 18.056], [9.135, 0.491, 25.644], [3.887, 8.505, 23.891], [0.385, 0.524, 23.692], [7.374, 4.05, 20.115], [0.653, 2.325, 20.581], [7.385, 5.784, 23.696], [3.478, 6.871, 19.862], [9.113, 8.504, 19.906], [9.136, 2.933, 25.703], [5.634, 5.743, 25.648], [3.983, 9.502, 20.137], [7.386, 1.788, 25.273], [0.589, 5.907, 21.61], [7.385, 8.505, 23.889], [2.135, 0.489, 25.642], [3.885, 1.784, 25.274], [9.491, 3.378, 20.14], [9.108, 9.725, 22.064], [2.278, 7.044, 21.98], [4.846, 9.65, 17.069], [5.598, 1.182, 12.593], [7.893, 3.604, 9.619], [8.553, 4.039, 13.94], [7.095, 7.828, 15.659], [9.102, 7.512, 18.198], [0.374, 8.707, 16.352], [3.0, 6.666, 17.151], [5.89, 4.854, 17.191], [9.436, 3.423, 18.186], [5.027, 1.543, 15.621], [2.036, 3.376, 18.449], [4.117, 9.258, 13.255], [4.44, 3.657, 13.14], [8.253, 0.952, 17.682], [2.585, 1.124, 16.911], [1.281, 2.178, 14.906], [5.833, 7.944, 19.023]]}, "structure_after_r2SCAN": {"cell_angstrom": [10.5, 10.5, 31.0], "elements": "O O O O O O Si O O O O Si O Si O O O O O O Si Si O O O Si O O Si Si O O Si O O O Si Si O O O Si O Si O Si O O O O O Si Si Si O O Si Si O Si O Si O Si O O O Si O O O Si O Hf Hf O O Hf O Hf Hf O O Hf O O Hf O O O O O Hf Hf Hf O O O O O O Hf O Hf O O O Hf O Hf O Hf Hf Hf O O Hf O O O O O O Hf O O O O O O O O Hf O O O Hf Hf O O Hf Hf O O O O Rb Rb Rb O Rb Rb Rb O Rb Rb Rb O Rb O Rb Rb", "tags": "011100101001001010101011100101000010110010110100011001110010010011011101122211221122222221111111222122221222111221111121211112221121122121222111111111111111111111", "positions_angstrom": [[5.513, 0.102, 5.606], [9.906, 0.578, 9.926], [10.327, 5.902, 12.188], [6.106, 7.155, 10.445], [1.048, 9.253, 6.369], [4.401, 6.578, 8.494], [4.358, 3.566, 9.778], [0.268, 1.223, 5.564], [7.534, 10.068, 12.37], [9.171, 1.807, 7.551], [7.974, 6.078, 5.436], [4.194, 2.056, 12.448], [6.774, 4.021, 6.415], [9.333, 6.546, 8.178], [7.886, 2.094, 11.561], [2.059, 8.61, 8.683], [9.005, 9.048, 14.372], [5.366, 3.629, 8.496], [9.326, 6.46, 9.783], [2.837, 3.448, 9.056], [5.019, 7.759, 9.434], [8.251, 4.642, 6.215], [2.539, 5.735, 12.979], [7.684, 5.74, 11.735], [5.184, 4.732, 10.631], [6.03, 10.327, 8.62], [4.247, 4.987, 6.452], [6.389, 0.299, 10.108], [10.263, 1.562, 8.703], [2.298, 8.486, 10.262], [8.074, 7.434, 7.623], [4.642, 2.486, 6.197], [9.298, 1.867, 5.93], [9.106, 3.44, 5.493], [10.187, 0.05, 12.475], [2.879, 0.58, 6.105], [6.91, 0.872, 11.626], [1.431, 5.815, 11.814], [4.71, 0.629, 8.079], [7.489, 8.835, 5.51], [3.088, 1.199, 13.149], [4.408, 0.924, 6.489], [1.731, 7.104, 10.874], [0.518, 0.428, 11.146], [7.22, 0.104, 7.566], [4.02, 5.141, 13.564], [5.75, 8.758, 8.382], [9.016, 5.047, 7.604], [2.831, 7.26, 6.549], [1.369, 1.829, 11.016], [1.6, 9.732, 10.963], [1.318, 0.357, 6.485], [1.547, 7.996, 7.275], [1.555, 3.152, 10.07], [4.134, 5.456, 15.08], [1.536, 4.441, 11.0], [7.268, 7.373, 6.19], [4.265, 6.544, 6.872], [9.09, 8.159, 11.798], [5.257, 3.793, 6.884], [1.049, 0.831, 8.022], [6.035, 5.878, 11.435], [5.643, 7.14, 6.23], [7.098, 10.354, 5.954], [4.204, 2.353, 10.806], [3.917, 8.479, 10.39], [0.276, 7.023, 7.558], [8.948, 9.451, 12.864], [5.214, 6.068, 12.795], [0.212, 3.063, 9.146], [8.124, 0.929, 5.292], [9.073, 6.624, 11.4], [3.608, 0.402, 19.476], [0.18, 0.556, 24.914], [0.18, 5.811, 24.912], [5.432, 1.709, 25.335], [0.113, 6.427, 20.264], [5.245, 1.843, 19.59], [8.934, 6.96, 25.337], [8.931, 8.396, 23.808], [-0.038, -0.602, 21.077], [0.126, 3.954, 16.029], [1.925, 6.958, 25.338], [7.18, 5.812, 24.917], [7.179, -0.693, 23.327], [3.679, -0.694, 23.325], [1.93, 3.145, 23.815], [5.43, 6.96, 25.344], [8.93, 4.518, 25.285], [3.92, 3.271, 19.488], [5.649, 0.464, 21.054], [7.607, 5.947, 20.4], [3.423, 9.443, 17.85], [2.053, 7.284, 19.975], [7.171, -0.942, 21.17], [5.355, 3.67, 21.669], [7.183, 2.033, 23.52], [3.68, 4.558, 23.33], [0.183, 4.549, 23.332], [10.338, 8.852, 19.43], [0.182, 2.023, 23.523], [3.679, 5.809, 24.916], [5.427, -0.731, 25.282], [1.929, 8.394, 23.807], [7.736, 4.328, 16.125], [0.18, 7.273, 23.514], [1.933, 4.516, 25.286], [5.432, 3.149, 23.811], [5.459, 8.512, 21.742], [3.916, -0.753, 21.151], [2.098, 7.89, 17.992], [5.43, 8.397, 23.813], [8.934, 3.147, 23.814], [7.23, 4.273, 21.227], [1.892, 8.894, 21.502], [9.052, 3.47, 21.67], [9.243, 4.187, 17.3], [7.431, 8.694, 19.393], [1.928, 1.706, 25.343], [8.58, 0.483, 20.872], [3.68, 2.032, 23.526], [-0.202, 3.907, 19.437], [1.893, 3.354, 21.589], [3.489, 4.477, 21.074], [5.594, 1.44, 17.791], [8.929, -0.734, 25.281], [3.681, 7.28, 23.528], [0.179, -0.701, 23.329], [7.167, 2.872, 19.804], [0.442, 1.106, 20.254], [7.179, 4.559, 23.333], [3.293, 5.756, 19.507], [8.938, 7.287, 19.539], [8.93, 1.708, 25.34], [5.428, 4.518, 25.285], [3.802, 8.384, 19.774], [7.18, 0.563, 24.91], [0.38, 4.702, 21.24], [7.179, 7.28, 23.526], [1.929, -0.736, 25.279], [3.679, 0.559, 24.911], [9.256, 2.142, 19.828], [8.907, 8.483, 21.688], [2.054, 5.904, 21.619], [4.894, 8.87, 16.751], [5.615, 1.237, 12.572], [7.882, 3.637, 9.631], [8.803, 3.651, 13.767], [7.12, 6.981, 15.447], [9.065, 6.304, 17.836], [0.057, 8.807, 16.667], [2.154, 5.457, 16.933], [5.348, 4.014, 17.05], [9.128, 2.134, 17.879], [4.91, 0.947, 15.373], [1.805, 2.151, 18.235], [3.294, 8.909, 14.286], [4.26, 3.595, 13.093], [7.542, -0.165, 17.192], [2.422, -0.051, 16.506], [0.915, 1.526, 14.856], [5.607, 6.858, 18.635]]}, "run_times": ["melt and quench of 2 cells with the learned potential PET-MAD, 64 runs (162 atoms): 3,650 to 7,437 s each on 4 vCPUs (AMD EPYC).", "r²SCAN relaxation, 106 runs (162 atoms): 187 to 972 s each on 16 vCPUs (AMD EPYC, Intel Xeon).", "HSE06 single point, 4 runs (162 atoms): 448 to 1,031 s each on 16 vCPUs (AMD EPYC, Intel Xeon).", "r²SCAN relaxation (162 atoms): 435 s on 16 vCPUs (AMD EPYC)."]}